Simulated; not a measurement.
{"fragment": "SiI2OCH(CH3)2", "formula": "SiC3H7OI2", "face": "Ti₅Si₃(0001)", "about": "Part of a network of reactions for the thermal atomic layer deposition of Ti5Si3 on itself. The slab was cut from the crystal at rev-vdW-DF2's lattice (a = 7.444, c = 5.105 Å), and is 7.7 Å thick, with its lowest 53% of atoms held and Si and Ti outermost. In rev-vdW-DF2 it had the lowest surface energy of 13 endings of 3 low-index faces that aren't polar, each in its smallest cell, at chemical potentials midway between those of the film's equilibria with its two neighbouring solids. It's a magnet in rev-vdW-DF2, with up to 0.3 μB on an atom, and the learned potentials that proposed its structures take no spin. In rev-vdW-DF2's tests of this slab with Cl, CO and an adatom, a finer k-mesh than the energies' moved an energy of adsorption by up to 0.005 eV (0.2%), and more held layers by 0.08 eV (3.8%), where the percentages are of those energies' mean size. The moments lie in the slab's held underside, and the calculated crystal has none. They vary by a few μB a cell with the method and the k-mesh, at little cost in energy. r²SCAN+rVV10 would make the clean slab a stronger magnet, and 10 meV an atom lower than without spin, but that state isn't used.", "method": "Plane-wave PAW DFT. rev-vdW-DF2 made the structures and vibrations, from starts that learned potentials proposed, and r²SCAN+rVV10, optB88-vdW and RPBE are single points on those structures. optB88-vdW is close kin to rev-vdW-DF2, so their agreement shows little, and RPBE has no dispersion, so it binds large fragments too weakly. A star marks what is adsorbed. Each fragment is alone in its cell on a clean face, where a film that grows is crowded and rough. Energies are electronic, with no zero-point energy unless they say so. The slab is Ti54Si36, with its lowest 48 atoms held, in a cell of 1.44 nm² by 25 Å, with a dipole correction. Its k-mesh is 2×2 shifted for structures and 3×3 shifted for energies, which are extrapolated from a Gaussian smearing of 0.2 eV. Each energy had a search for lower electronic states. rev-vdW-DF2's also tested for a magnet, and the other methods have spin only where it found one. Free molecules and solids were relaxed in rev-vdW-DF2 too, in cells and meshes of their own, and each method has one cutoff for them and the slab. Atoms count as bonded within 1.22 times the sum of their covalent radii plus 0.1 Å, and hollows of different stacking aren't told apart. Wavenumbers are with the slab held still, so by the reduced mass the stretch of a bond to one of its atoms is too low, by up to about half where that atom is much the lighter.", "search": "The learned potential PET-MAD relaxed 112 starts, which were made by docking it at random sites. It then tried 96 changes to the lowest. Another learned potential relaxed 144 more starts. DFT relaxed 5 of the proposed structures.", "known_errors": ["Against 9 binding energies of H, O and small molecules on Ru, Rh and Ir, derived from measurements, the mean absolute error was 0.33 eV (29% of the mean size) in rev-vdW-DF2, 0.49 (43%) in r²SCAN+rVV10, 0.33 (29%) in optB88-vdW and 0.29 (25%) in RPBE. In rev-vdW-DF2, all of them were too strong. RPBE's error is mostly that of NH₃ and two alkanes, which it binds too weakly or not at all. In rev-vdW-DF2, 7 differences between them of over 0.2 eV (0.61 on average) were 25% off, and 100% had the right sign. So rev-vdW-DF2 missed our pass mark (0.2 eV and 25%, with differences under 50% off and 85% right in sign). Trends between faces are barely tested. No measured case had a halogen, a precursor or a large ligand, or was on Mo or a compound.", "A random 75 early fragments were searched again, about three times as hard and from another seed. In rev-vdW-DF2 that found a state over 0.1 eV lower (3% of a mean formation energy) in 6 of them, by at most 0.8 eV. The larger ones among them had had about 50 to 65 starts on PET-MAD, where later ones have 112."], "first_starts_that_became_something_else_on_PET-MAD": {"SiIOCH(CH3)2* + I*": 24, "SiOCH(CH3)2* + 2 I*": 24, "CH3CH(CH3)O* + 2 I* + Si*": 2, "CH3CH(CH3)O* + SiI2*": 1}, "formation_energy_eV": {"reaction": "3 CH4(g) + H2O(g) + SiH4(g) + 2 HI(g) → SiI2OCH(CH3)2* + 6.5 H2(g)", "rev-vdW-DF2": -3.57, "r²SCAN+rVV10": -3.51, "optB88-vdW": -3.67, "RPBE": -0.99, "range": "2.68 eV, 91% of their mean size (0.16 eV without RPBE)", "signs": "agree"}, "in_rev-vdW-DF2": {"bonded": "O to 1 Ti; Si to 3 Ti; I to 1 Ti (×2)", "bonds_to_the_slab_Å": {"O11–Ti(s)": [2.18], "Si12–Ti(s)": [2.58, 2.6, 2.6], "I13–Ti(s)": [3.01], "I14–Ti(s)": [3.01]}, "own_bonds_Å": {"C1–C5": 1.52, "C5–C7": 1.52, "C5–O11": 1.47, "O11–Si12": 1.69, "Si12–I13": 2.57, "Si12–I14": 2.57}, "bader_charge_e": -0.83, "bader_charges_e": {"C1": 0.02, "C5": 0.44, "C7": 0.02, "O11": -1.37, "Si12": 0.87, "I13": -0.44, "I14": -0.43}, "work_function_eV": {"clean": 4.54, "with_it": 4.11}, "d_band_centre_of_the_bonded_atoms_when_clean_eV": 0.95, "moment_of_the_cell_μB": {"clean": 2.07, "with_it": 1.83}, "largest_move_of_a_slab_atom_Å": 0.16, "wavenumbers_cm-1": "38 42 49 52 67 78 80 87 102 152 153 213 228 283 310 328 360 399 445 636 854 905 913 916 1077 1126 1158 1313 1326 1353 1367 1423 1425 1436 1448 2927 2938 2943 3007 3013 3020 3022", "poses_and_their_eV_above_it_on_the_structures_mesh": [["O to 1 Ti; Si to 3 Ti; I to 1 Ti (×2)", 0.0], ["O to 1 Ti; Si to 3 Ti; I to 1 Ti (×2)", 0.09], ["O to 1 Ti; Si to 2 Si and 3 Ti; I to 1 Ti (×2)", 0.55]], "structure_Å": "C1 0.00 0.00 3.48; H2 0.13 -1.09 3.37; H3 -0.47 0.20 4.45; H4 -0.67 0.35 2.68; C5 1.34 0.71 3.40; H6 2.03 0.31 4.16; C7 1.25 2.22 3.51; H8 0.61 2.63 2.71; H9 2.24 2.68 3.43; H10 0.81 2.50 4.48; O11 1.96 0.39 2.10; Si12 3.37 -0.43 1.67; I13 5.27 0.81 2.89; I14 3.25 -2.69 2.88; Ti(s) 1.71 0.53 -0.06; Ti(s) 3.41 -2.34 -0.10; Ti(s) 5.04 0.49 -0.10"}, "doubts": ["Some of these results are doubtful; see the notes after them."], "notes_on_the_results": {"doubts": ["It has no spin in r²SCAN+rVV10, which would make the slab a stronger magnet. Its energy includes rev-vdW-DF2's change with spin less the clean slab's, of -0.01 eV.", "It had the program's warning on its electronic state: unconfirmed state.", "In DFT 2 of its 5 starts didn't stay whole, and the lowest of those became SiOCH(CH3)2* + 2 I*, so this minimum may be a high and short-lived one, whose energy is no guide to how strongly the face binds it."]}, "run_times": ["a search for a fragment's poses with the learned potential PET-MAD (104 atoms): 1,142 s on 16 vCPUs (AMD EPYC).", "relaxations with a learned potential, and not DFT (104 atoms): 37 s on one shared H100.", "rev-vdW-DF2 relaxation of a slab, 6 runs (90 to 104 atoms): 360 to 3,431 s each on 16 vCPUs (AMD EPYC, Intel Xeon).", "rev-vdW-DF2 single point on a slab, with a search for lower electronic states, 4 runs (90 to 104 atoms): 38 to 9,352 s each on 16 vCPUs (AMD EPYC, Intel Xeon).", "r²SCAN+rVV10 single point on a slab, with a search for lower electronic states, 2 runs (90 to 104 atoms): 198 to 334 s each on 16 vCPUs (AMD EPYC, Intel Xeon).", "optB88-vdW single point on a slab, with a search for lower electronic states (90 atoms): 889 s on 16 vCPUs (AMD EPYC).", "RPBE single point on a slab, with a search for lower electronic states (90 atoms): 1,175 s on 16 vCPUs (AMD EPYC).", "rev-vdW-DF2 single point on a slab, with a search for lower electronic states (104 atoms): 2,253 s on 32 vCPUs (Intel Xeon).", "rev-vdW-DF2 force constants of an adsorbate by finite differences in the DFT code, 3 runs (104 atoms): 1,569 to 3,508 s each on 16 vCPUs (AMD EPYC, Intel Xeon).", "optB88-vdW single point on a slab, with a search for lower electronic states (104 atoms): 1,020 s on 32 vCPUs (AMD EPYC).", "RPBE single point on a slab, with a search for lower electronic states (104 atoms): 648 s on 32 vCPUs (Intel Xeon)."]}